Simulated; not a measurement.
{"material": "amorphous SiO₂/largely crystalline HfO₂ with an oxide layer of 75% Te and 25% Ga", "family": "dipole layers between amorphous silica and largely crystalline hafnia", "design": {"dopant": "Ga", "codopant": "Te", "share": 75}, "added_cations_1e14_per_cm2": {"Ga": 1.81, "Te": 5.44}, "method": "Learned potentials made this structure. NEP89 quenched the two films, and PET-MAD relaxed them, and then, with every mass set to 25 u, melted the middle of the stack at 5000 K, held it at 3200 K for 4.5 ps, cooled it to 1400 K in 9 ps and then to 100 K, and relaxed it. r²SCAN at 500 eV (PAW, Γ point, dipole correction) then relaxed it for up to 12 steps, towards 0.12 eV/Å. Atoms tagged 0 stayed where the potentials put them, and those tagged 2 moved as one body. The undoped stacks' and crystalline oxides' values were calculated beforehand in the DFT code, with the same PAW files. A threshold shift is the vacuum step of a blank, which is the same stack with a layer of HfO₂, less this stack's.", "check_against_measurements": "This method missed its check: for six elements, differences between mean shifts were 0.32 V off, where 0.25 was allowed and predicting no change gives 0.44. That supports a large change's direction, and not its size. The other quantities are unchecked. No measured shift was compared for Ga. No measured shift was compared for Te.", "limits": "There is no silicon channel, gate metal or fixed charge, and the layer was put at the interface by hand. The potentials have no explicit long-range electrostatics. PET-MAD's energies favour large dipoles more than r²SCAN's do, so it probably exaggerates differences between layers. The slab's free faces can set its gap. The melt's height is fixed by an assumed volume for each oxide, which the added thickness mostly repeats.", "note": "This is one small glass. Its step scatters from glass to glass by 0.6 to 1.2 V, depending on the layer, so only the mean of many is a prediction. A state's shares are as the DFT code divides it among the atoms, and another division would give other shares.", "zero_of_the_shifts": "The blank only adds HfO₂ to HfO₂, which should shift nothing, yet its vacuum step lies 0.26 ± 0.05 V from that of the stack with no layer, for an unknown cause. So the zero of these shifts is unsure by about that much, and those from the blank were mostly more negative than the measured ones.", "threshold_shift_of_all_cells_V": {"mean": -0.64, "standard_error": 0.068, "cells": 127, "mean_from_the_stack_with_no_layer": -0.374}, "r2SCAN": {"vacuum_step_hafnia_less_silica_eV": -1.4, "slab_gap_eV": 3.277, "highest_filled_state_shares": {"O": 0.92, "Si": 0.0, "Hf": 0.05, "Ga": 0.0, "Te": 0.03}, "lowest_empty_state_shares": {"O": 0.44, "Si": 0.01, "Hf": 0.07, "Ga": 0.01, "Te": 0.48}, "threshold_shift_V": 0.666, "largest_force_left_eV_per_angstrom": 0.404, "dopants": {"Ga": {"effective_coordination_number": 3.94, "oxygen_bond_angstrom": 1.836, "share_of_its_oxygens_on_Si": 0.5, "share_of_its_oxygens_on_Hf": 0.12}, "Te": {"effective_coordination_number": 3.44, "oxygen_bond_angstrom": 1.942, "share_of_its_oxygens_on_Si": 0.29, "share_of_its_oxygens_on_Hf": 0.52}}, "Si_O_Si_bridges": 42, "oxygens_on_one_Si": 12, "O_O_bonds": 0}, "structure_from_the_learned_potentials": {"cell_angstrom": [10.5, 10.5, 30.0], "elements": "O O Si O O O O O O O Si O O O Si Si O O Si Si O O Si Si O O Si O Si Si O Si Si Si Si Si O Si Si O Si O Si O O O O O Si O O O O O O Si O O O O O O O Si O O Si O O O O O O Hf Hf Hf O O O Hf O O O O O Hf O O O Hf Hf Hf O O O Hf O O O O O Hf O O O O O O O Hf O O O O Hf O Hf O O Hf Hf O O O Hf O O O O O Hf O Hf Hf Hf Hf O Hf O O O Hf O Hf O O O O Ga Ga O O O Te O O O O Te O O O Te Te Te O Te", "tags": "10100010110100101111011010000011100011111111101011110000100000100001011122112221211122111112122221211212212122121111121221112222222111121112222111111111111111111111111", "positions_angstrom": [[8.352, 8.547, 10.229], [10.096, 2.97, 6.252], [0.704, 10.083, 11.457], [10.276, 7.886, 8.375], [8.275, 9.634, 7.732], [0.673, 5.413, 7.493], [8.52, 5.564, 10.232], [6.567, 9.819, 5.587], [0.574, 5.93, 9.804], [10.406, 0.984, 11.758], [7.968, 6.648, 6.601], [6.208, 3.468, 16.8], [10.433, 0.871, 7.796], [6.603, 4.826, 8.593], [4.683, 3.636, 16.2], [10.237, 1.318, 6.242], [3.935, 4.338, 12.51], [8.089, 2.435, 11.595], [7.11, 3.413, 12.449], [2.87, 5.088, 11.563], [8.426, 7.992, 5.745], [3.842, 1.994, 11.251], [4.219, 2.755, 12.629], [3.906, 7.888, 8.151], [3.467, 6.49, 11.08], [9.047, 0.356, 5.617], [1.273, 0.52, 8.627], [5.052, 3.951, 6.771], [8.095, 9.594, 6.119], [8.754, 8.41, 8.683], [5.794, 2.596, 13.018], [4.69, 7.541, 10.9], [3.173, 2.604, 9.916], [2.573, 0.771, 6.087], [4.541, 2.48, 7.222], [5.128, 10.182, 6.252], [2.082, 9.95, 12.216], [8.89, 1.231, 12.31], [8.576, 8.925, 11.794], [5.839, 7.94, 15.009], [6.898, 5.416, 10.109], [4.756, 8.476, 12.219], [3.43, 1.17, 14.962], [2.678, 4.121, 10.258], [3.176, 2.15, 13.702], [2.347, 10.496, 7.523], [8.023, 4.056, 13.654], [4.578, 6.407, 8.002], [9.894, 4.749, 9.926], [10.243, 3.969, 11.329], [6.07, 6.769, 10.501], [6.503, 4.408, 11.317], [7.896, 7.128, 8.17], [5.435, 1.147, 6.934], [3.135, 2.264, 6.426], [9.962, 4.317, 7.214], [7.812, 8.216, 13.052], [4.354, 2.448, 8.828], [2.32, 7.533, 7.912], [6.473, 6.124, 6.244], [8.878, 5.3, 6.491], [1.109, 0.936, 5.407], [4.207, 8.446, 9.632], [0.96, 6.769, 8.387], [9.624, 3.639, 8.661], [4.681, 8.892, 7.137], [5.628, 5.337, 7.394], [1.87, 1.84, 9.358], [3.78, 10.468, 5.328], [8.008, 10.437, 11.886], [4.275, 0.108, 17.345], [0.93, 9.989, 9.829], [5.877, 5.561, 22.662], [7.132, 2.059, 24.243], [8.81, 3.826, 19.307], [6.079, 2.121, 20.582], [8.6, 5.563, 22.848], [5.878, 2.06, 22.661], [5.84, 0.31, 24.618], [3.468, 7.278, 19.22], [5.838, 7.316, 24.617], [4.699, 8.92, 19.226], [4.788, 0.366, 20.964], [9.961, 3.89, 20.981], [0.585, 3.812, 24.609], [9.716, 7.312, 23.136], [8.828, 3.937, 16.52], [4.862, 2.067, 18.977], [2.081, 7.306, 20.808], [4.178, 6.882, 15.426], [0.934, 1.954, 20.526], [7.134, 9.058, 24.243], [7.293, 3.882, 20.67], [3.352, 2.062, 22.857], [5.88, 9.056, 22.659], [9.715, 3.811, 23.135], [0.586, 0.311, 24.61], [4.812, 5.557, 19.126], [8.602, 9.06, 22.849], [7.607, 2.055, 18.913], [7.447, 5.184, 18.494], [4.464, 7.314, 23.147], [4.776, 7.253, 21.061], [8.282, 7.31, 24.666], [3.027, 3.812, 24.669], [2.192, 9.003, 18.958], [5.839, 3.814, 24.618], [4.75, 3.727, 21.006], [8.279, 3.812, 24.661], [1.877, 9.06, 24.243], [7.237, 7.392, 20.326], [0.585, 7.311, 24.61], [3.96, 10.235, 14.439], [10.243, 2.412, 18.872], [6.217, 5.715, 20.54], [6.78, 10.465, 15.663], [3.561, 3.942, 19.279], [0.628, 5.556, 22.653], [2.032, 0.283, 20.765], [1.878, 5.559, 24.242], [7.134, 5.562, 24.242], [10.122, 7.263, 21.076], [6.851, 10.086, 18.486], [3.596, 7.192, 17.197], [9.715, 0.312, 23.137], [3.35, 9.064, 22.857], [3.026, 0.312, 24.672], [3.35, 5.563, 22.856], [0.625, 2.059, 22.655], [8.281, 0.31, 24.664], [4.466, 0.312, 23.148], [10.003, 0.283, 20.855], [3.492, 0.102, 19.238], [0.828, 8.918, 20.519], [6.127, 9.002, 20.558], [4.466, 3.814, 23.146], [2.028, 3.654, 20.632], [5.923, 0.977, 17.2], [0.194, 3.706, 14.206], [0.627, 9.057, 22.655], [8.598, 2.061, 22.849], [1.879, 2.061, 24.241], [3.024, 7.312, 24.67], [0.892, 5.61, 20.605], [8.788, 1.369, 13.903], [2.088, 1.679, 18.632], [10.062, 1.622, 16.288], [10.014, 8.486, 18.762], [3.222, 9.005, 13.193], [9.226, 2.768, 14.964], [8.774, 6.808, 16.695], [2.852, 7.576, 14.232], [10.082, 5.534, 18.901], [8.529, 0.316, 19.21], [2.249, 5.546, 19.045], [4.62, 4.911, 15.233], [2.124, 1.178, 15.911], [3.498, 3.734, 17.265], [10.372, 7.016, 17.656], [1.599, 5.401, 12.526], [10.198, 8.88, 11.956], [7.405, 0.283, 20.796], [7.412, 5.183, 16.604], [1.097, 2.409, 17.045], [6.396, 9.461, 14.053], [4.668, 2.049, 15.662], [10.276, 5.019, 12.95]]}, "structure_after_r2SCAN": {"cell_angstrom": [10.5, 10.5, 30.0], "elements": "O O Si O O O O O O O Si O O O Si Si O O Si Si O O Si Si O O Si O Si Si O Si Si Si Si Si O Si Si O Si O Si O O O O O Si O O O O O O Si O O O O O O O Si O O Si O O O O O O Hf Hf Hf O O O Hf O O O O O Hf O O O Hf Hf Hf O O O Hf O O O O O Hf O O O O O O O Hf O O O O Hf O Hf O O Hf Hf O O O Hf O O O O O Hf O Hf Hf Hf Hf O Hf O O O Hf O Hf O O O O Ga Ga O O O Te O O O O Te O O O Te Te Te O Te", "tags": "10100010110100101111011010000011100011111111101011110000100000100001011122112221211122111112122221211212212122121111121221112222222111121112222111111111111111111111111", "positions_angstrom": [[8.386, 8.644, 10.216], [10.096, 2.97, 6.252], [0.924, 9.875, 11.48], [10.276, 7.886, 8.375], [8.275, 9.634, 7.732], [0.673, 5.413, 7.493], [8.596, 5.598, 10.202], [6.567, 9.819, 5.587], [0.63, 5.922, 9.798], [10.636, 0.734, 11.972], [7.968, 6.648, 6.601], [7.04, 2.912, 16.684], [10.433, 0.871, 7.796], [6.603, 4.826, 8.593], [5.515, 3.025, 16.074], [10.237, 1.318, 6.242], [3.946, 4.235, 12.622], [8.277, 2.111, 11.644], [7.332, 3.266, 12.295], [2.889, 5.0, 11.631], [8.426, 7.992, 5.745], [3.869, 1.946, 11.309], [4.396, 2.672, 12.667], [3.906, 7.888, 8.151], [3.538, 6.358, 11.081], [9.047, 0.356, 5.617], [1.273, 0.52, 8.627], [5.052, 3.951, 6.771], [8.095, 9.594, 6.119], [8.754, 8.41, 8.683], [5.996, 2.545, 12.922], [4.756, 7.39, 10.849], [3.205, 2.55, 9.955], [2.573, 0.771, 6.087], [4.541, 2.48, 7.222], [5.128, 10.182, 6.252], [2.28, 9.623, 12.258], [9.124, 1.04, 12.506], [8.826, 8.7, 11.769], [6.26, 7.305, 14.837], [6.994, 5.338, 10.076], [4.926, 8.244, 12.191], [4.078, 0.765, 14.926], [2.716, 4.048, 10.32], [3.626, 1.929, 13.898], [2.347, 10.496, 7.523], [8.272, 4.128, 13.31], [4.578, 6.407, 8.002], [9.955, 4.746, 9.923], [10.255, 3.928, 11.302], [6.147, 6.647, 10.494], [6.671, 4.153, 11.112], [7.896, 7.128, 8.17], [5.435, 1.147, 6.934], [3.135, 2.264, 6.426], [9.962, 4.317, 7.214], [8.096, 7.763, 12.881], [4.354, 2.448, 8.828], [2.32, 7.533, 7.912], [6.473, 6.124, 6.244], [8.878, 5.3, 6.491], [1.109, 0.936, 5.407], [4.246, 8.372, 9.648], [0.96, 6.769, 8.387], [9.624, 3.639, 8.661], [4.681, 8.892, 7.137], [5.628, 5.337, 7.394], [1.885, 1.82, 9.379], [3.78, 10.468, 5.328], [8.311, 10.151, 12.284], [5.116, -0.671, 17.223], [1.046, 9.963, 9.842], [6.878, 4.758, 22.583], [8.133, 1.256, 24.165], [9.735, 3.094, 19.238], [7.06, 1.331, 20.489], [9.601, 4.76, 22.77], [6.879, 1.257, 22.582], [6.841, -0.493, 24.539], [4.392, 6.489, 19.092], [6.839, 6.513, 24.539], [5.648, 8.135, 19.112], [5.76, -0.421, 20.87], [10.926, 3.075, 20.883], [1.586, 3.009, 24.531], [10.717, 6.508, 23.058], [9.609, 3.385, 16.64], [5.887, 1.269, 18.85], [3.041, 6.536, 20.682], [4.657, 6.226, 15.226], [1.901, 1.205, 20.476], [8.135, 8.255, 24.165], [8.257, 3.1, 20.627], [4.353, 1.259, 22.779], [6.882, 8.254, 22.581], [10.716, 3.008, 23.057], [1.587, -0.492, 24.532], [5.719, 4.782, 19.04], [9.603, 8.258, 22.771], [8.659, 1.304, 18.917], [8.292, 4.475, 18.552], [5.465, 6.511, 23.069], [5.735, 6.473, 20.98], [9.283, 6.507, 24.588], [4.028, 3.009, 24.591], [3.131, 8.27, 18.878], [6.84, 3.011, 24.54], [5.727, 2.912, 20.905], [9.28, 3.008, 24.583], [2.878, 8.257, 24.164], [8.184, 6.611, 20.243], [1.586, 6.508, 24.532], [4.38, 9.843, 14.287], [11.247, 1.679, 18.749], [7.148, 4.93, 20.447], [7.483, 9.694, 15.432], [4.473, 3.122, 19.227], [1.629, 4.752, 22.575], [3.005, -0.468, 20.68], [2.879, 4.756, 24.163], [8.135, 4.758, 24.164], [11.093, 6.48, 21.002], [7.803, 9.417, 18.238], [4.331, 6.43, 17.075], [10.716, -0.491, 23.059], [4.351, 8.261, 22.779], [4.027, -0.491, 24.594], [4.352, 4.76, 22.777], [1.626, 1.256, 22.577], [9.282, -0.493, 24.586], [5.467, -0.491, 23.07], [10.967, -0.467, 20.751], [4.442, -0.67, 19.162], [1.779, 8.156, 20.436], [7.048, 8.178, 20.49], [5.468, 3.011, 23.068], [2.998, 2.911, 20.661], [6.725, 0.2, 17.008], [0.462, 3.572, 14.086], [1.628, 8.254, 22.577], [9.599, 1.258, 22.77], [2.88, 1.258, 24.163], [4.025, 6.509, 24.592], [1.848, 4.836, 20.528], [9.018, 1.374, 14.072], [3.14, 1.152, 18.665], [11.019, 1.126, 16.191], [10.975, 7.735, 18.71], [3.423, 8.629, 13.227], [10.114, 2.306, 15.135], [9.58, 6.184, 16.763], [3.25, 7.154, 14.27], [11.001, 4.8, 18.836], [9.45, -0.477, 19.06], [3.169, 4.73, 18.967], [5.326, 4.293, 15.125], [2.973, 0.615, 16.094], [4.388, 3.027, 17.202], [11.241, 6.276, 17.584], [1.585, 5.354, 12.492], [10.432, 8.604, 11.814], [8.361, -0.59, 20.64], [8.159, 4.606, 16.685], [1.999, 1.902, 17.125], [6.717, 8.868, 13.889], [5.491, 1.43, 15.527], [10.234, 4.897, 12.974]]}, "run_times": ["melt and quench of 2 cells with the learned potential PET-MAD, 64 runs (167 atoms): 2,304 to 5,700 s each on 4 vCPUs (AMD EPYC, Intel Xeon).", "r²SCAN relaxation, 128 runs (167 atoms): 124 to 1,288 s each on 16 vCPUs (AMD EPYC, Intel Xeon).", "HSE06 single point, 3 runs (167 atoms): 437 to 602 s each on 16 vCPUs (AMD EPYC)."]}